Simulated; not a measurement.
{"formula": "YbRh", "space_group": "Pm-3m", "property": "shifts of the vibrations at Γ with pressure", "method": {"name": "harmonic modes at Γ, from force constants by displacements in r²SCAN, in cells with 2% less and more volume, with the shape and atoms relaxed, in the same magnetic order", "program": "The DFT code, with our own scripts for the modes and their slopes", "known_error": "In our only test on a metal, Sb, the slope was nearly twice the measured one, while in 14 insulators without moments, half of 62 measured slopes, all under 10 cm⁻¹ per GPa, were met within 0.4."}, "notes": ["A Grüneisen parameter is −d ln ν/d ln V, and a slope is that times the frequency over the bulk modulus, both at zero pressure and 0 K.", "In our tests, two codes' Grüneisen parameters differed by up to 0.15 for lines above 170 cm⁻¹, and mostly by up to 0.4 for those from 90 to 150, and none under 90 was compared. For a line near 90 cm⁻¹ that pressure softens fast, they were −5.9 and −4.4.", "In our tests on 20 non-magnetic metals in r²SCAN, 1.5 times the k-points along each axis changed the highest line's Grüneisen parameter by 3% or less in 18, and by 10 and 14% in the other two.", "The k-points can move a metal's low modes far: in our tests a denser mesh raised one by half in one metal, and made a large imaginary one real in another.", "The values leave out spin–orbit coupling.", "The remaining notes are on the crystal's structure and ground state.", "r²SCAN binds trivalent Yb too weakly, by about 0.6 eV for each Yb atom beyond its usual error, and divalent YbCl₂ by 0.4, in our tests against measurement. It also puts Yb's filled 4f levels too high, which narrows the gap of a compound of divalent Yb or closes it.", "r²SCAN can give a metal moments that are too large, or that the real one lacks, and can choose the wrong order."], "caution": "Some of these results are doubtful; see the notes after them.", "structure": {"cell": {"a": 3.361}, "sites": [["Yb", "1a", 0, 0, 0], ["Rh", "1b", 0.5, 0.5, 0.5]], "relaxed_in": "r²SCAN", "starting_structure": "a calculated one from the Materials Project"}, "values": {"highest_mode_slope_cm-1_per_GPa": 2.5, "highest_mode_gruneisen_parameter": 2.0, "least_gruneisen_parameter_of_modes_from_50_cm-1": 2.0, "modes": [{"frequency_cm-1": 135, "symmetry": "T1u", "allowed_in": "infrared", "gruneisen_parameter": 2.0, "slope_cm-1_per_GPa": 2.5, "kinetic_energy_and_motion": "Rh 63%, Yb 37%"}], "bulk_modulus_GPa": 108}, "ground_state": {"method": "r²SCAN", "program": "dft", "energy_above_hull_meV_per_atom": 0, "magnetic_order": "ferromagnetic"}, "notes_on_the_results": {"notes": ["If it's really a metal, free electrons largely hide the infrared lines.", "A separate calculation of its harmonic spectrum, by frozen waves, found no imaginary mode at its own wavevectors."]}, "run_times": {"this_property": ["r²SCAN relaxation in a fixed cell, 3 runs (2 atoms, 5,488 k-points, spin-polarised, 1 step): 45 to 46 s each on 4 vCPUs (AMD EPYC), summing to 2.3 min.", "r²SCAN finite-difference Γ-point phonons with their ground state, 3 runs (2 atoms, 5,324 k-points, spin-polarised): 39 to 45 s each on 16 vCPUs (Intel Xeon), summing to 2.1 min.", "Together these used 42 vCPU-minutes."]}}